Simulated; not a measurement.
{"formula": "BiTiSe2", "space_group": "C2/c", "property": "magnetic moments under pressure", "method": {"name": "r²SCAN, from cells of slightly less and more volume with the shape and atoms relaxed, at 0 K", "program": "dft", "known_error": "In our tests of r²SCAN on three strongly magnetic metals, the net moment's fall with pressure was within 12% of the measured one in two of them, but three times too small in YFe₂, and in 29 crystals whose d ln m/d ln V was 1 or more, another meta-GGA found no magnetic order in half, and typically differed by a factor of two in the rest."}, "notes": ["The values leave out spin–orbit coupling.", "The remaining notes are on the crystal's structure and ground state.", "Without a U, r²SCAN can turn an insulating sulfide or selenide with moments into a metal, as r²SCAN did GaV₄S₈ in our tests, though most such metals had no gap in HSE06 either."], "caution": "Some of these results are doubtful; see the notes after them.", "structure": {"cell": {"a": 18.033, "b": 3.555, "c": 6.248, "beta": 96.6}, "sites": [["Bi", "4e", 0, 0.1638, 0.25], ["Ti", "4c", 0.25, 0.25, 0], ["Se", "8f", 0.1652, 0.2468, 0.3041]], "relaxed_in": "r²SCAN", "starting_structure": "a calculated one from the Alexandria database"}, "values": {"log_moment_slope_with_log_volume": null, "hydrostatic_bulk_modulus_GPa": null}, "ground_state": {"method": "r²SCAN", "program": "dft", "energy_above_hull_meV_per_atom": 69, "magnetic_order": "antiferromagnetic"}, "notes_on_the_results": {"notes": ["Under pressure the cell's shape doesn't follow smoothly, so the numbers that follow may be far off, and don't count as results. With 2% less and more volume (steps of 0.02 in ln V), and the shape and atoms relaxed, in the same magnetic order, the pressure changes by +1.07 and −1.04 GPa, which is a bulk modulus of 52.8 GPa. Each 1% of volume changes a by 0.16%, b by 0.37% and c by 0.50%, and the angles too. The integral of the spin density's size, which is 0.14 μB per atom, changes by −16.42% when squeezed and by +21.81% when stretched, so d ln m/d ln V is 9.56.", "The remaining notes are on the crystal's structure and ground state.", "DFT often gives a metal weak moments that the real one lacks, so this one's may not be real.", "In its magnetic order, a distortion shifts atoms by up to 0.03 Å, which is averaged out in the structure that is given."]}, "run_times": {"this_property": ["r²SCAN relaxation in a fixed cell, 9 runs (16 atoms, 216 k-points, spin-polarised): from 76 s (5 steps) to 4.3 min (6 steps) on 16 vCPUs, summing to 24 min."]}}